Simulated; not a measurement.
{"formula": "Y3ZnAl2", "space_group": "P4/mmm", "property": "surface energy and work function", "of": {"face": "(1 0 0)", "termination": "half a plane of ZnAl2, with 3 Y at 1.78 Å beneath it as cut"}, "method": {"name": "r²SCAN on a slab", "program": "dft", "known_error": "In our r²SCAN tests, work functions were 0.2 eV too low on average and up to 0.7 (37 faces of 16 crystals), and five elements' mean surface energies within 21% of measurement; compounds' are untested."}, "notes": ["The surface stress is rough: in our test on one face of a metal, it went from 0.8 to 1.9 N/m with the mesh and the thickness.", "The cut leaves half of one plane on each side, and a face that ends in a whole plane can have very different values.", "The cut breaks 20.5 Y–Al (3.12 to 3.14 Å), 10.2 Y–Zn (3.07 Å) and 7.7 Y–Y (3.56 Å) bonds per nm², for the two new faces together.", "The slab is bare and stoichiometric. A learned potential (PET-OMat) chose its cut and starting positions, from which r²SCAN relaxed it. A reconstruction may have been missed, and no other thickness was tried."], "structure": {"cell": {"a": 3.557, "c": 10.994}, "sites": [["Y", "1a", 0, 0, 0], ["Y", "2g", 0, 0, 0.3399], ["Zn", "1d", 0.5, 0.5, 0.5], ["Al", "2h", 0.5, 0.5, 0.1716]], "relaxed_in": "r²SCAN", "starting_structure": "a calculated one from the Alexandria database", "slab": {"atoms": 48, "thickness_A": 14.2, "surface_cell": {"a": 3.56, "b": 21.99, "gamma": 90.0}}}, "values": {"surface_energy_J_per_m2": 1.42, "work_function_eV": 3.82, "tensile_surface_stress_averaged_over_directions_N_per_m": 0.7, "outer_atoms_move_out_from_slab_middle_A": {"Zn": -0.12, "Al": {"least": -0.36, "greatest": -0.18}}}, "ground_state": {"method": "r²SCAN", "program": "dft", "energy_above_hull_meV_per_atom": 15, "magnetic_order": "none"}, "notes_on_the_results": {"notes": ["Another cut of this face gives 1.47 J/m², as the mean of its two sides."]}, "run_times": {"this_property": ["The learned potential PET-OMat, first guess at the structure, which DFT may not use (6 atoms): 7 s on 4 vCPUs (Intel Xeon).", "The learned potential PET-OMat, screening and relaxations of candidate slabs, 4 runs (at most 112 atoms): from 19 s (1 face) to 3.0 min (14 faces) on 16 vCPUs, summing to 4.6 min.", "r²SCAN relaxation in a fixed cell, 3 runs (cell with vacuum): from 62 s (48 atoms, 22 k-points, 7 steps) to 75 s (24 atoms, 44 k-points, 4 steps) on 16 vCPUs, summing to 3.5 min.", "r²SCAN relaxation in a fixed cell (6 atoms, 121 k-points, cell with vacuum, 4 steps): 23 s on 4 vCPUs (Intel Xeon).", "r²SCAN single point, 4 runs: from 19 s (12 atoms, 912 k-points) to 87 s (30 atoms, 64 k-points, cell with vacuum) on 16 vCPUs, summing to 3.8 min.", "r²SCAN single point, 4 runs (6 atoms): from 24 s (256 k-points, cell with vacuum) to 70 s (1,664 k-points) on 4 vCPUs (Intel Xeon), summing to 2.6 min.", "Together these used 3.4 vCPU-hours.", "These runs were for 4 cuts of its faces together."]}}